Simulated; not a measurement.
{"formula": "Ti4Cr2Al3C3", "space_group": "C2/c", "property": "relaxed structure and formation energy", "method": {"name": "r²SCAN", "program": "dft", "known_error": "On magnetic metals in our tests, it missed measured formation enthalpies by 0.08 eV per atom and volumes by 2% on average. Its competing phases and elements may have used any of our builds. Put on one zero, their energies agreed within 0.13 meV per atom in nine of ten, but about one magnetic run in fifty ended in another state."}, "notes": ["A learned potential took the relaxation's first steps, and DFT finished it. No distortion of lower symmetry was looked for, except any that an order of spins or orbitals brings, so the crystal may be unstable against one.", "The hull is built from a list of measured and predicted phases of these elements, in the same method. Most of those were relaxed by a learned potential and then loosely by DFT, which in a few left the potential's cell as it was.", "In our tests the cohesive energies of 22 transition metals missed by 0.4 eV per atom on average, and a compound carries its elements' errors in proportion.", "The states at the Fermi level are averaged over about 0.1 eV.", "A label such as Ti1 counts that element's sites, in the structure's order.", "Our list of phases has no other structure of this formula, so none was compared.", "r²SCAN puts the magnetic metals Cr, Fe and Co too low in energy beside many of their compounds, so one that has been made can seem unstable, most of all where that element is among its competing phases. In our tests, the formation energies of CoSb, Co₂P, Zr₂Co, HfCo₂, FeGe, FeSi and Cr₃Si lay about 0.1 to 0.2 eV per atom above measured ones, but those of Pt's alloys with Cr or Fe (CrPt₃, FePt, FePt₃ and Fe₃Pt) lay about as far below.", "r²SCAN can give a metal moments that are too large, or that the real one lacks, and can choose the wrong order."], "structure": {"cell": {"a": 8.919, "b": 5.179, "c": 13.613, "beta": 102.63}, "sites": [["Ti", "8f", 0.1132, 0.0816, 0.0882], ["Ti", "8f", 0.2203, 0.083, 0.4117], ["Cr", "8f", 0.0569, 0.4172, 0.9199], ["Al", "4e", 0, 0.8879, 0.25], ["Al", "8f", 0.154, 0.4279, 0.2496], ["C", "4c", 0.25, 0.25, 0], ["C", "8f", 0.0816, 0.2543, 0.4997]], "relaxed_in": "r²SCAN", "before_relaxation": {"source": "a calculated one from the Open Quantum Materials Database", "space_group": "C2/c", "cell": {"a": 8.921, "b": 5.163, "c": 13.608, "beta": 102.69}, "sites": [["Ti", "8f", 0.113, 0.08, 0.0896], ["Ti", "8f", 0.2187, 0.0854, 0.4104], ["Cr", "8f", 0.0599, 0.4143, 0.9219], ["Al", "4e", 0, 0.8863, 0.25], ["Al", "8f", 0.1524, 0.4306, 0.2492], ["C", "4c", 0.25, 0.25, 0], ["C", "8f", 0.0808, 0.2576, 0.5]]}}, "values": {"formation_energy_eV_per_atom": -0.574, "energy_above_hull_meV_per_atom": 109, "cohesive_energy_eV_per_atom": 5.52, "band_gap_eV": 0.0, "states_at_fermi_level_per_eV_per_atom": 0.39, "unenhanced_sommerfeld_coefficient_mJ_per_K2_per_mol_of_atoms": 0.92, "density_g_per_cm3": 4.46, "volume_Å3_per_atom": 12.78, "magnetic_order": "antiferromagnetic", "kind_of_order_is_decided_in_this_method": true, "net_moment_μB_per_formula_unit": 0.0, "dimensions_of_bonding": 3, "is_polar": false, "nearest_neighbours_Å": {"Cr–C": 2.0, "Ti–C": 2.08, "Al–Al": 2.75}, "neighbours": {"Ti1 and Ti2": "3 C at 2.08 to 2.10 Å, 3 Al at 2.79 to 2.80 Å, 4 Cr at 2.82 to 3.00 Å and 5 Ti at 2.90 to 2.99 Å", "Cr": "3 C (1 at 2.00, 1 at 2.01 and 1 at 2.02 Å), 1 Cr at 2.74 Å, 3 Al (2 at 2.76 and 1 at 2.77 Å) and 8 Ti at 2.82 to 3.00 Å", "Al1 and Al2": "6 Al (2 at 2.75 and 4 at 3.09 to 3.12 Å), 2 Cr at 2.76 to 2.77 Å and 4 Ti at 2.79 to 2.80 Å [anticuboctahedron]", "C1": "2 Cr at 2.02 Å and 4 Ti (2 at 2.08 and 2 at 2.09 Å) [CCr₂Ti₄ octahedron, angles 87 to 93°]", "C2": "2 Cr at 2.00 and 2.01 Å and 4 Ti (1 at 2.08, 1 at 2.09 and 2 at 2.10 Å) [CCr₂Ti₄ octahedron, angles 86 to 94°]"}, "lowest_mixture_of_other_formulas": [{"formula": "Ti4AlC3", "space_group": "P6_3/mmc", "share_of_atoms": 0.667, "formation_energy_eV_per_atom": -0.909, "structure_is_from": "OQMD"}, {"formula": "CrAl", "space_group": "Pm-3m", "share_of_atoms": 0.333, "formation_energy_eV_per_atom": -0.232, "structure_is_by_analogy": true}], "energy_above_that_mixture_meV_per_atom": 109}, "notes_on_the_results": {"notes": ["Through its 3 C, each Ti shares edges with 2 Ti and 1 Cr, and corners with 5 Ti (Ti–C–Ti 91 to 180°) and 4 Cr. Through its 3 C, Cr shares edges with 2 Ti and 1 Cr, and corners with 8 Ti and 1 Cr (Cr–C–Cr 180°). That count leaves out Al.", "The formation energy is relative to ω-Ti (lower in r²SCAN than its usual form), antiferromagnetic bcc Cr, fcc Al and graphite."]}, "run_times": {"relaxation_and_ground_state": ["The learned potential PET-OMat, first guess at the structure, which DFT may not use (24 atoms): 8 s on 4 vCPUs (AMD EPYC).", "r²SCAN single point, 23 runs: from 8 s (24 atoms, 120 k-points, light settings) to 2.9 min (48 atoms, 60 k-points, spin-polarised, light settings) on 16 vCPUs, summing to 17 min.", "r²SCAN relaxation, 7 runs (spin-polarised): from 39 s to 1.9 min (both of those: 48 atoms, 72 k-points, 6 steps) on 16 vCPUs, summing to 7.6 min.", "r²SCAN single point (24 atoms, 120 k-points, spin-polarised, light settings): 5.6 min on 16 vCPUs (Intel Xeon).", "r²SCAN single point with band energies (48 atoms, 150 k-points, bands at 126 k-points, spin-polarised): 2.4 min on 16 vCPUs (Intel Xeon).", "Together these used 8.8 vCPU-hours."]}}